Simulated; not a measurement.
{"formula": "Pb15TiO17", "space_group": "Pmm2", "property": "large polarons", "method": {"name": "r²SCAN+rVV10, by Fröhlich's model and Feynman's solution of it, from the band masses, the Born charges and the vibrations at Γ, with the response to a field in r²SCAN", "program": "dft", "known_error": "In our tests on six simple semiconductors and halides, the electrons' coupling lay within 20% of the value that follows from measurements in five (listed by Devreese, arXiv:cond-mat/0004497) and was half of it in CuCl (whose measured phonon we took from memory), and holes, edges of d or f bands and compounds of Pb, Bi or Po weren't tested."}, "notes": ["Spin–orbit coupling is left out. Where an edge is made of the levels of Pb, other than s levels, it can change that carrier's mass severalfold, and the other values change with the mass.", "Masses are in electron masses, at the polar phonons' energy from each band edge, and α is the Fröhlich coupling. The model leaves out short-range forces, which can trap a carrier whatever its α.", "The remaining notes are on the crystal's structure and ground state.", "The gap in r²SCAN+rVV10 is typically 20 to 30% too narrow, by our tests."], "caution": "Some of these results are doubtful; see the notes after them.", "values": {"electron_frohlich_coupling": 1.36, "electron_polaron_binding_meV": 71, "electron_polaron_mass_m_e": 0.73, "hole_frohlich_coupling": 2.53, "hole_polaron_binding_meV": 135, "hole_polaron_mass_m_e": 4.1, "mean_longitudinal_polar_phonon_meV": 52}, "structure": {"cell": {"a": 3.824, "b": 32.884, "c": 4.895}, "sites": [["Pb", "1a", 0, 0, 0], ["Pb", "2g", 0, 0.1264, 0], ["Pb", "2g", 0, 0.2527, 1], ["Pb", "2g", 0, 0.3792, 0.9961], ["Pb", "2h", 0.5, 0.0632, 0.5201], ["Pb", "2h", 0.5, 0.1896, 0.5202], ["Pb", "2h", 0.5, 0.3159, 0.52], ["Pb", "2h", 0.5, 0.4425, 0.4988], ["Ti", "1b", 0, 0.5, 0.9132], ["O", "1b", 0, 0.5, 0.2666], ["O", "1c", 0.5, 0, 0.7419], ["O", "1d", 0.5, 0.5, 0.7923], ["O", "2g", 0, 0.0632, 0.7782], ["O", "2g", 0, 0.1895, 0.7782], ["O", "2g", 0, 0.3159, 0.7779], ["O", "2g", 0, 0.444, 0.7815], ["O", "2h", 0.5, 0.1264, 0.742], ["O", "2h", 0.5, 0.2528, 0.742], ["O", "2h", 0.5, 0.379, 0.74]], "relaxed_in": "r²SCAN+rVV10", "starting_structure": "a calculated one from the Materials Project"}, "ground_state": {"method": "r²SCAN+rVV10", "program": "dft", "energy_above_hull_meV_per_atom": 5, "magnetic_order": "none"}, "notes_on_the_results": {"notes": ["ε∞ is 6.09 and ε₀ is 18.2, and 1/ε∞ − 1/ε₀, as a mean over directions, is 0.106. The longitudinal polar modes that screen most lie between 40 and 71 meV.", "Electrons: the conductivity mass is 0.54, and α uses ⟨√m⟩² = 0.58, over 2 bands. Summed over the polar modes, α is 1.36, and with a mean phonon of 52 meV the length √(ħ/2mω) is 11.3 Å. The polaron is bound by 71.4 meV, and its mass is 0.73. With the band's anisotropy, the coupling adds to the polaron's mass, to first order, as α = 1.61 would in a round band. By direction and band, the masses run from about 0.31 to 3.3 or more, so one mass stands for them only roughly.", "Holes: the conductivity mass is 2.3, and α uses ⟨√m⟩² = 2.0. Summed over the polar modes, α is 2.53, and with a mean phonon of 52 meV the length √(ħ/2mω) is 6.0 Å. The polaron is bound by 135 meV, and its mass is 4.1. With the band's anisotropy, the coupling adds to the polaron's mass, to first order, as α = 2.87 would in a round band. By direction and band, the masses run from about 1.3 to 6.9 or more, so one mass stands for them only roughly. The band is no ellipsoid, and by a rough estimate its warping could change the polaron's mass by a tenth to a fifth.", "Each band within 0.12 eV of an edge is calculated out to 0.4 Å⁻¹ from it, and interpolated smoothly between the calculated directions. The conductivity mass is from the carriers' mean squared speed in those bands, by Boltzmann's weights. Their kT is set to two fifths of the phonons' energy, so that a parabolic band's current would be carried at that energy.", "For the coupling and the range of masses, a band is taken as a parabola in each direction, which understates α and the polaron's mass where it flattens further out. Where it doesn't reach the phonons' energy, the parabola is fitted where it comes nearest to that, and is rough. In the coupling, a split-off band counts by its Boltzmann factor at 300 K, or is left out if it's over 0.04 eV away and flat in some direction. A polaron's mass is the conductivity mass times the factor that Feynman's whole solution gives for the ellipsoid that best fits its band.", "The lowest vibration at Γ, at 17 cm⁻¹, is too near zero to tell whether the crystal would distort."]}, "run_times": {"this_property": ["r²SCAN+rVV10 finite-difference Γ-point phonons with their ground state (33 atoms, 36 k-points): 18 min on 16 vCPUs (AMD EPYC).", "r²SCAN DFPT permittivity and Born charges with their ground state (33 atoms, 36 k-points, further k-points of its own for the field's response): 2.2 min on 16 vCPUs (AMD EPYC).", "r²SCAN+rVV10 single point with band energies, 2 runs (33 atoms, 24 k-points): 4 s (bands at 56 k-points) and 7 s (bands at 197 k-points) on one H100 GPU.", "r²SCAN+rVV10 single point with band energies (33 atoms, 24 k-points, bands at 1 k-point): 43 s on 4 vCPUs (Intel Xeon 6975P-C).", "Together these used 5.4 vCPU-hours and 11 s of an H100."]}}